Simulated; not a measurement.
{"formula": "Ca3CrN3", "space_group": "Cmcm", "property": "Raman spectrum", "method": {"name": "harmonic modes at Γ, from force constants by displacements in r²SCAN", "program": "The DFT code, with our own scripts for the modes and their symmetries", "known_error": "In our tests on 11 magnets with a gap, ten of them with a U, half of 62 measured Raman lines were met within 1.2%, and nine in ten within 3.8%."}, "notes": ["Only a few kinds of bond are examined in naming a mode's motion, so it may also stretch others.", "Scattering by magnons is left out.", "The remaining notes are on the crystal's structure and ground state.", "r²SCAN can choose the wrong magnetic order, or give one to a crystal that really has none."], "caution": "The crystal's structure or ground state is in some doubt; see the notes after the results.", "values": {"lines_allowed_by_symmetry": 21, "strongest_line_cm-1": null, "strongest_line_percent_of_area": null, "strongest_line_efficiency_1e-9_per_cm_per_sr": null, "total_efficiency_1e-9_per_cm_per_sr": null, "lines": [{"frequency_cm-1": 91, "symmetry": "B1g", "kinetic_energy_and_motion": "Ca 82%"}, {"frequency_cm-1": 168, "symmetry": "B1g", "kinetic_energy_and_motion": "Ca 73%, Cr 18%"}, {"frequency_cm-1": 172, "symmetry": "Ag", "kinetic_energy_and_motion": "Ca 60%, Cr 26%"}, {"frequency_cm-1": 177, "symmetry": "B3g", "kinetic_energy_and_motion": "Cr 60%, Ca 36%"}, {"frequency_cm-1": 180, "symmetry": "B2g", "kinetic_energy_and_motion": "Ca 89%"}, {"frequency_cm-1": 201, "symmetry": "B1g", "kinetic_energy_and_motion": "Ca 75%, N 20%"}, {"frequency_cm-1": 202, "symmetry": "B3g", "kinetic_energy_and_motion": "Ca 61%, Cr 24%"}, {"frequency_cm-1": 213, "symmetry": "Ag", "kinetic_energy_and_motion": "Ca 69%, Cr 24%"}, {"frequency_cm-1": 218, "symmetry": "B1g", "kinetic_energy_and_motion": "Ca 39%, Cr 34%, N 26%"}, {"frequency_cm-1": 241, "symmetry": "Ag", "kinetic_energy_and_motion": "Ca 69%, N 19%"}, {"frequency_cm-1": 278, "symmetry": "B3g", "kinetic_energy_and_motion": "Ca 83%"}, {"frequency_cm-1": 307, "symmetry": "Ag", "kinetic_energy_and_motion": "Ca 97%"}, {"frequency_cm-1": 308, "symmetry": "B3g", "kinetic_energy_and_motion": "N 81%, Ca 19%; turns CrN₃ groups"}, {"frequency_cm-1": 311, "symmetry": "B2g", "kinetic_energy_and_motion": "N 89%; turns CrN₃ groups"}, {"frequency_cm-1": 318, "symmetry": "B1g", "kinetic_energy_and_motion": "N 74%, Ca 23%; turns CrN₃ groups"}, {"frequency_cm-1": 375, "symmetry": "B3g", "kinetic_energy_and_motion": "N 92%; bends CrN₃ groups"}, {"frequency_cm-1": 380, "symmetry": "Ag", "kinetic_energy_and_motion": "N 87%; bends CrN₃ groups"}, {"frequency_cm-1": 457, "symmetry": "B1g", "kinetic_energy_and_motion": "N 93%; bends CrN₃ groups"}, {"frequency_cm-1": 659, "symmetry": "B1g", "kinetic_energy_and_motion": "N 65%, Cr 33%; stretches Cr–N antisymmetrically"}, {"frequency_cm-1": 668, "symmetry": "Ag", "kinetic_energy_and_motion": "N 74%, Cr 25%; stretches Cr–N antisymmetrically"}, {"frequency_cm-1": 780, "symmetry": "Ag", "kinetic_energy_and_motion": "N 97%; stretches Cr–N symmetrically"}], "optical_modes_by_where_symmetry_allows_them": {"Raman": "7Ag + 7B1g + 2B2g + 5B3g", "infrared": "4B1u + 6B2u + 6B3u", "neither Raman nor infrared": "2Au"}}, "structure": {"cell": {"a": 8.437, "b": 10.201, "c": 5.018}, "sites": [["Ca", "4c", 0, 0.1078, 0.25], ["Ca", "8g", 0.2157, 0.3828, 0.25], ["Cr", "4c", 0, 0.6951, 0.25], ["N", "4c", 0, 0.8751, 0.25], ["N", "8g", 0.1914, 0.628, 0.25]], "relaxed_in": "r²SCAN", "starting_structure": "a measured one from the Crystallography Open Database"}, "ground_state": {"method": "r²SCAN", "program": "dft", "energy_above_hull_meV_per_atom": 0, "magnetic_order": "antiferromagnetic"}, "notes_on_the_results": {"notes": ["The lines' areas aren't calculated. The DFT code gives a magnet's only in a GGA, and in PBEsol without a U this one has no gap, or almost none.", "A separate calculation of its harmonic spectrum, by frozen waves, found no imaginary mode at its own wavevectors.", "The remaining notes are on the crystal's structure and ground state.", "An estimate puts this formula's other structure higher. It rests on a stored DFT result in the DFT code's r²SCAN+rVV10, shifted by a fit to the scale of the DFT code's r²SCAN. Only the shift depends on a structure that a learned potential relaxed.", "Without a U, the gap in r²SCAN of a compound with moments on an open d shell can be several times too narrow."]}, "run_times": {"this_property": ["r²SCAN finite-difference Γ-point phonons with their ground state (14 atoms, 192 k-points, spin-polarised): 17 min on 16 vCPUs (AMD EPYC).", "PBEsol single point (14 atoms, 48 k-points, spin-polarised): 19 s on 4 vCPUs (AMD EPYC).", "Together these used 4.5 vCPU-hours."]}}